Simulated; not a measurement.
{"formula": "Rb2PdI2Br2", "space_group": "Pmm2", "property": "effective masses", "method": {"name": "r²SCAN+rVV10 without spin–orbit coupling or phonons, as the bare bands' conductivity masses, averaged over each edge's carriers at 300 K", "program": "The DFT code and BoltzTraP2 26.3.1", "known_error": "In our tests against HSE06 with spin–orbit coupling, r²SCAN's mean masses were 8% off for the electrons of 12 semiconductors and 13% off for the holes of nine, which were mostly too light."}, "notes": ["A carrier's mass is the harmonic mean over directions.", "The distance to the next band is the least at one k-point, among the states within 0.1 eV of the edge.", "Spin–orbit coupling on its heavy atoms can change the masses markedly.", "Coordinates of k are in the reciprocal axes of the conventional cell.", "The remaining notes are on the crystal's structure and ground state.", "In our tests on compounds of Rh, Ir, Pd, Pt or Au with oxygen or a halogen, the gap in r²SCAN+rVV10 was typically 30 to 50% narrower than HSE06's, which may itself be too wide.", "With spin–orbit coupling a gap in r²SCAN+rVV10 is usually too narrow, so it needn't be nearer the real one than the gap without."], "caution": "Some of these results are doubtful; see the notes after them.", "structure": {"cell": {"a": 4.578, "b": 7.801, "c": 7.794}, "sites": [["Rb", "1a", 0, 0, 0], ["Rb", "1b", 0, 0.5, 0.4391], ["Pd", "1c", 0.5, 0, 0.4709], ["I", "2h", 0.5, 0.2363, 0.7071], ["Br", "2h", 0.5, 0.2262, 0.2439]], "relaxed_in": "r²SCAN+rVV10", "starting_structure": "a calculated one from the Open Quantum Materials Database"}, "values": {"electron_mass_mₑ": 0.74, "electron_masses_by_direction_mₑ": {"along b": 0.49, "along c": 0.54, "along a": 6.2}, "electron_density_of_states_mass_mₑ": 1.1, "effective_density_of_conduction_states_at_300_K_per_cm3": 3e+19, "conduction_bottom_at": "zone-boundary point k = (0, 0.5, 0.5)", "distance_to_the_next_conduction_band_eV": 3.99, "hole_mass_mₑ": 2.2, "hole_masses_by_direction_mₑ": {"along a": 1.3, "along b": 3.0, "along c": 4.1}, "hole_density_of_states_mass_mₑ": 4.9, "effective_density_of_valence_states_at_300_K_per_cm3": 2.7e+20, "valence_top_at": "zone-boundary point k = (0, 0, 0.5)", "distance_to_the_next_valence_band_eV": 0.0}, "ground_state": {"method": "r²SCAN+rVV10", "program": "dft", "energy_above_hull_meV_per_atom": 46, "magnetic_order": "none"}, "notes_on_the_results": {"notes": ["HSE06 puts the valence top at zone-boundary point k = (0.5, 0, 0), so the holes' masses may differ from these.", "With spin–orbit coupling the valence top is at Γ, so the holes' masses may differ from these."]}, "run_times": {"this_property": ["r²SCAN+rVV10 single point with band energies, 2 runs (7 atoms, 45 k-points): 25 s (bands at 48 k-points) and 25 s (bands at 56 k-points) on 4 vCPUs (Intel Xeon).", "r²SCAN+rVV10 single point with band energies, 4 runs (7 atoms, 45 k-points): from 19 s (bands at 249 k-points) to 33 s (bands at 320 k-points) on 16 vCPUs (Intel Xeon), summing to 94 s.", "BoltzTraP2, band interpolation and Boltzmann transport (7 atoms, 5 bands, 575 irreducible k-points): 12 s on 4 vCPUs (Intel Xeon).", "Together these used 29 vCPU-minutes."]}}